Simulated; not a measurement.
{"formula": "YTiBO5", "space_group": "C2/c", "property": "effective masses", "method": {"name": "r²SCAN without spin–orbit coupling or phonons, as the bare bands' conductivity masses, averaged over each edge's carriers at 300 K", "program": "The DFT code and BoltzTraP2 26.3.1", "known_error": "In our tests against HSE06 with spin–orbit coupling, r²SCAN's mean masses were 8% off for the electrons of 12 semiconductors and 13% off for the holes of nine, which were mostly too light."}, "notes": ["A carrier's mass is the harmonic mean over directions.", "The distance to the next band is the least at one k-point, among the states within 0.1 eV of the edge.", "Coordinates of k are in the reciprocal axes of the conventional cell.", "The remaining notes are on the crystal's structure and ground state.", "In a wide-gap oxide of Ti, V, Nb, Ta, Mo or W, the gap in r²SCAN is typically 0 to 15% below the measured edge of absorption, by our tests."], "values": {"electron_mass_mₑ": 1.7, "electron_masses_by_direction_mₑ": {"at 9° from c": 0.72, "at 9° from the normal to the bc plane": 5.0, "along b": 5.1}, "electron_density_of_states_mass_mₑ": 2.3, "effective_density_of_conduction_states_at_300_K_per_cm3": 8.7e+19, "conduction_bottom_at": "Γ", "distance_to_the_next_conduction_band_eV": 0.3, "hole_mass_mₑ": 2.6, "hole_masses_by_direction_mₑ": {"at 8° from the normal to the bc plane": 1.7, "at 8° from c": 3.3, "along b": 4.1}, "hole_density_of_states_mass_mₑ": 4.9, "effective_density_of_valence_states_at_300_K_per_cm3": 2.7e+20, "valence_top_at": "near k = (0.25, 0, −0.11)", "distance_to_the_next_valence_band_eV": 0.01}, "structure": {"cell": {"a": 6.247, "b": 8.375, "c": 6.775, "beta": 112.21}, "sites": [["Y", "4e", 0, 0.3424, 0.25], ["Ti", "4a", 0, 0, 0], ["B", "4e", 0, 0.6815, 0.25], ["O", "4e", 0, 0.0827, 0.25], ["O", "8f", 0.1044, 0.2181, 0.6277], ["O", "8f", 0.1717, 0.4279, 0.909]], "relaxed_in": "r²SCAN", "starting_structure": "a calculated one from the Alexandria database"}, "ground_state": {"method": "r²SCAN", "program": "dft", "energy_above_hull_meV_per_atom": 79, "magnetic_order": "none"}, "run_times": {"this_property": ["r²SCAN single point with band energies, 5 runs (16 atoms, 63 k-points): from 9 s (bands at 114 k-points) to 36 s (bands at 320 k-points) on 16 vCPUs (AMD EPYC), summing to 87 s.", "r²SCAN single point with band energies (16 atoms, 63 k-points, bands at 1 k-point): 6 s on 4 vCPUs (AMD EPYC).", "BoltzTraP2, band interpolation and Boltzmann transport (16 atoms, 9 bands, 640 irreducible k-points): 15 s on 4 vCPUs (AMD EPYC).", "Together these used 25 vCPU-minutes."]}}